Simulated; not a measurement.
{"material": "Zr5Sn3Si", "space_group": "P6_3/mcm (193)", "method": "Plane-wave PAW DFT in our DFT code, on a perfect, fully ordered crystal, which may really be disordered, or stable only at another pressure or temperature. The main method, r²SCAN, relaxed it at 0 K within its space group, and searched its primitive cell for a lower electronic or magnetic state. Its Fermi surface is in r²SCAN, PBEsol, LAK (the meta-GGA of Lebeda, Aschebrock and Kümmel), HSE06 and r²SCAN with spin–orbit coupling, all from that structure and any moments, with no further search. Spin–orbit coupling is left out unless it's named. The interpolated bands were cut into sheets at a row of energies, for a thermal mean at 295 K, and Chambers's formula was summed over the electrons' semiclassical orbits on them, without magnetic breakdown. Except in any section on phonons, the scattering isn't calculated. Every state is assumed to have either the same mean free path λ or the same relaxation time, whose size then cancels from the weak-field Hall coefficient. In r²SCAN, PBEsol, LAK, HSE06 and r²SCAN with spin–orbit coupling the sheets are the program's coarser ones, since the run with the usual ones failed. The Hall tensors for assumed scattering in r²SCAN, PBEsol, LAK, HSE06 and r²SCAN with spin–orbit coupling, at 295 K, and any bands' parts of them, come instead from further runs, in which our own code summed the weak-field limit of Chambers's formula over the sheets' triangles, with no orbits. Those sheets were cut at the usual accuracy. In r²SCAN, PBEsol, LAK and r²SCAN with spin–orbit coupling that sum took a denser row of energies, since its terms change sharply with energy.", "definitions": "The Hall tensor R is that of E = (R B) × J, and is negative for electrons. Its mean is a third of its trace. The Hall density is 1/|eR|, from that mean, and counts the carriers only for a single round pocket. ρλ is the resistivity times an equal path, and its mean is that of the mean conductivity. The Hall mobility is the size of the mean R over the mean resistivity, so in an anisotropic metal it mixes directions. It's left out where the anisotropy is extreme, or puts it above the mobility for every choice of axes. The ballistic conductance is per area of the named plane. x lies along a, y in the plane of a and b, and z at right angles to both.", "tests": "Our tests, as shares of a Hall tensor's largest component (or of 0.5e-10 m³/C, if that is more), for assumed scattering: in the main method, finer meshes and sheets moved about 4,000 metals' tensors at 0 K by a median 0.3%, about one in 100 by over 10%, and the worst by 56%. Our own sum over the triangles stands in for the orbits where the usual sheets failed, where ρλ differs over tenfold between directions, or where the tensors at 0 and 295 K lie very far apart. In PBEsol, VASP with BoltzTraP2 repeated 131 cells of up to 8 atoms within a median 2.5% for equal paths and 5% for equal times, though a tenth were over about 20% off, and the worst 73%. The finer settings moved the mean transverse magnetoresistance at 100 T nm by a median 0.3% of itself and up to 20%, where it's over 0.001%. HSE06's k-mesh is twice as coarse as the others', and neither it nor the phonons' meshes were tested.", "lab_check": "Our Hall coefficients missed their lab check, which was fixed beforehand for equal paths. In 15 nonmagnetic compounds at room temperature, two of them silicides and none an aluminide, the main method's differed from the measured ones by a median 59%, with one sign wrong, and 5 of 14 elements' signs were wrong too. For equal times the compounds' differed by 57%, with no sign wrong. With the phonons' own scattering they differed by 39%, with no sign wrong, in the 14 that gave a value. Most of the measurements are of films or were read off figures, and three doubtful ones were left out. Other studies of three of our worst misses, which we looked for only afterwards, differ from those used by up to tenfold and lie nearer to ours, so these figures may overstate our errors up to twofold.", "series": ["Crystals in P6_3/mcm with 2 Si, 4+6 Zr and 6 X in the primitive cell: Hall coefficients", "Crystals in P6_3/mcm with 6 Sn, 4+6 Zr and 2 X in the primitive cell: Hall coefficients"], "doubts": ["Some of these results are doubtful; see the notes after them."], "with_the_phonons'_scattering": "Its phonons weren't calculated, so its stability is unchecked too.", "Hall_coefficient_at_295_K_for_assumed_scattering_1e-10_m3_C": {"r²SCAN": {"equal_mean_free_paths": {"field along a": -1.27, "field along c": -1.5, "mean": -1.34}, "equal_relaxation_times": {"field along a": -2.89, "field along c": -1.59, "mean": -2.45}}, "PBEsol": {"equal_mean_free_paths": {"field along a": -1.43, "field along c": -0.185, "mean": -1.02}, "equal_relaxation_times": {"field along a": -3.28, "field along c": 0.473, "mean": -2.03}}, "LAK": {"equal_mean_free_paths": {"field along a": -1.07, "field along c": -2.66, "mean": -1.6}, "equal_relaxation_times": {"field along a": -2.96, "field along c": -2.53, "mean": -2.82}}, "HSE06": {"equal_mean_free_paths": {"field along a": -0.494, "field along c": -3.8, "mean": -1.59}, "equal_relaxation_times": {"field along a": -2.24, "field along c": -4.92, "mean": -3.13}}, "r²SCAN with spin–orbit coupling": {"equal_mean_free_paths": {"field along a": -1.37, "field along c": -1.18, "mean": -1.31}, "equal_relaxation_times": {"field along a": -2.5, "field along c": -1.17, "mean": -2.06}}}, "its_mean_for_equal_paths": {"sign": "All 5 methods with a value have it negative, though they share that assumption.", "range_across_methods_1e-10_m3_C": 0.58, "as_percent_of_their_mean_size": 42.0}, "from_that_mean": {"r²SCAN": {"sign": "as of electrons", "Hall_density_1e22_per_cm3": 4.64, "Hall_density_per_atom": 0.989, "Hall_mobility_for_each_nm_of_path_cm2_V_s": 0.573}, "PBEsol": {"sign": "as of electrons", "Hall_density_1e22_per_cm3": 6.13, "Hall_density_per_atom": 1.31, "Hall_mobility_for_each_nm_of_path_cm2_V_s": 0.436}, "LAK": {"sign": "as of electrons", "Hall_density_1e22_per_cm3": 3.9, "Hall_density_per_atom": 0.831, "Hall_mobility_for_each_nm_of_path_cm2_V_s": 0.681}, "HSE06": {"sign": "as of electrons", "Hall_density_1e22_per_cm3": 3.91, "Hall_density_per_atom": 0.833, "Hall_mobility_for_each_nm_of_path_cm2_V_s": 0.678}, "r²SCAN with spin–orbit coupling": {"sign": "as of electrons", "Hall_density_1e22_per_cm3": 4.78, "Hall_density_per_atom": 1.02, "Hall_mobility_for_each_nm_of_path_cm2_V_s": 0.55}}, "by_band_in_r²SCAN_for_equal_paths": {"about": "The bands near the Fermi level, upwards in energy, but for those with next to no part. Two that a screw axis sticks together on a face of the zone count as one.", "bands": [{"percent_of_the_conductivity": 0.0, "part_of_the_mean_Hall_coefficient_1e-10_m3_C": 0.007}, {"percent_of_the_conductivity": 0.2, "part_of_the_mean_Hall_coefficient_1e-10_m3_C": 0.124}, {"percent_of_the_conductivity": 51.4, "part_of_the_mean_Hall_coefficient_1e-10_m3_C": 6.61}, {"percent_of_the_conductivity": 48.4, "part_of_the_mean_Hall_coefficient_1e-10_m3_C": -8.08}]}, "magnetoresistance": {"about": "The rise of the resistivity in a field, in % and to no finer than 0.001, for equal paths. It depends only on the field times the path. A mean is over fields and currents along x, y and z. These values have no lab check.", "transverse_mean": {"r²SCAN": {"100 T nm": 4.0, "1000 T nm": 79.0}, "PBEsol": {"100 T nm": 4.0, "1000 T nm": 79.0}, "LAK": {"100 T nm": 4.0, "1000 T nm": 79.0}, "HSE06": {"100 T nm": 4.0, "1000 T nm": 80.0}, "r²SCAN with spin–orbit coupling": {"100 T nm": 3.8, "1000 T nm": 82.0}}, "longitudinal_mean": {"r²SCAN": {"100 T nm": 1.9, "1000 T nm": 24.0}, "PBEsol": {"100 T nm": 2.0, "1000 T nm": 26.0}, "LAK": {"100 T nm": 1.9, "1000 T nm": 24.0}, "HSE06": {"100 T nm": 1.8, "1000 T nm": 23.0}, "r²SCAN with spin–orbit coupling": {"100 T nm": 1.6, "1000 T nm": 20.0}}, "in_r²SCAN_at_100_T_nm": {"field along x": {"current along x": 2.5, "current along y": 5.2, "current along z": 3.3}, "field along y": {"current along x": 5.2, "current along y": 2.6, "current along z": 3.3}, "field along z": {"current along x": 3.6, "current along y": 3.6, "current along z": 0.59}}}, "Fermi_surface": {"r²SCAN": {"rho_lambda_1e-16_ohm_m2": {"along a": 34.1, "along c": 14.4, "mean": 23.4}, "mean_speed_1e5_m_s": 3.84, "ballistic_conductance_1e15_S_m2": {"(0001)": 0.422, "(10-10)": 0.235, "(11-20)": 0.241, "(10-11)": 0.379}}, "PBEsol": {"rho_lambda_1e-16_ohm_m2": {"along a": 35.8, "along c": 13.7, "mean": 23.3}, "mean_speed_1e5_m_s": 3.55, "ballistic_conductance_1e15_S_m2": {"(0001)": 0.437, "(10-10)": 0.229, "(11-20)": 0.235, "(10-11)": 0.387}}, "LAK": {"rho_lambda_1e-16_ohm_m2": {"along a": 33.8, "along c": 14.6, "mean": 23.5}, "mean_speed_1e5_m_s": 3.97, "ballistic_conductance_1e15_S_m2": {"(0001)": 0.418, "(10-10)": 0.235, "(11-20)": 0.242, "(10-11)": 0.376}}, "HSE06": {"rho_lambda_1e-16_ohm_m2": {"along a": 32.5, "along c": 15.2, "mean": 23.5}, "mean_speed_1e5_m_s": 4.48, "ballistic_conductance_1e15_S_m2": {"(0001)": 0.406, "(10-10)": 0.242, "(11-20)": 0.248, "(10-11)": 0.371}}, "r²SCAN with spin–orbit coupling": {"rho_lambda_1e-16_ohm_m2": {"along a": 34.5, "along c": 14.6, "mean": 23.7}, "mean_speed_1e5_m_s": 3.77, "ballistic_conductance_1e15_S_m2": {"(0001)": 0.415, "(10-10)": 0.232, "(11-20)": 0.238, "(10-11)": 0.374}}}, "at_0_K": {"Hall_coefficient_1e-10_m3_C": {"r²SCAN": {"equal_mean_free_paths": {"field along a": -1.48, "field along c": -9.95, "mean": -4.3}, "equal_relaxation_times": {"field along a": -2.96, "field along c": -5.32, "mean": -3.74}}}, "largest_change_of_a_component_with_finer_meshes_and_sheets_in_r²SCAN": {"equal_mean_free_paths": {"1e-10_m3_C": 0.17, "percent_of_the_largest_component": 1.7}, "equal_relaxation_times": {"1e-10_m3_C": 0.1, "percent_of_the_largest_component": 2.0}}}, "copper_calculated_likewise": {"Hall_coefficient_at_295_K_1e-10_m3_C": {"with_the_phonons'_scattering": {"r²SCAN": -0.399, "PBEsol": -0.389, "RPBE": -0.477}, "equal_mean_free_paths": {"r²SCAN": -0.357, "PBEsol": -0.358, "LAK": -0.35, "HSE06": -0.375}, "equal_relaxation_times": {"r²SCAN": -0.452, "PBEsol": -0.453, "LAK": -0.444, "HSE06": -0.472}}, "transverse_magnetoresistance_at_100_T_nm_percent": {"r²SCAN": 0.027, "PBEsol": 0.027, "LAK": 0.027, "HSE06": 0.028}}, "structure_in_r²SCAN": {"conventional_cell": {"lengths_A": [8.6793, 8.6793, 5.8752], "angles_deg": [90.0, 90.0, 120.0]}, "primitive_vectors_A": [[8.6793, 0.0, 0.0], [-4.3396, 7.5165, 0.0], [0.0, 0.0, 5.8752]], "fractional_sites": [["Zr", 0.3333, 0.6667, 0.0], ["Zr", 0.6667, 0.3333, 0.5], ["Zr", 0.6667, 0.3333, 0.0], ["Zr", 0.3333, 0.6667, 0.5], ["Zr", 0.2574, 0.0, 0.25], ["Zr", 0.0, 0.2574, 0.25], ["Zr", 0.7426, 0.7426, 0.25], ["Zr", 0.7426, 0.0, 0.75], ["Zr", 0.0, 0.7426, 0.75], ["Zr", 0.2574, 0.2574, 0.75], ["Sn", 0.6051, 0.0, 0.25], ["Sn", 0.0, 0.6051, 0.25], ["Sn", 0.3949, 0.3949, 0.25], ["Sn", 0.3949, 0.0, 0.75], ["Sn", 0.0, 0.3949, 0.75], ["Sn", 0.6051, 0.6051, 0.75], ["Si", 0.0, 0.0, 0.0], ["Si", 0.0, 0.0, 0.5]]}, "notes_on_the_results": {"doubts": ["In HSE06 the program warned of a possible lower state, with a gap or unpaired spins, though true metals can get that warning too. None was searched for.", "In r²SCAN its bands' parts of the mean Hall coefficient for equal paths nearly cancel, so unequal scattering could change even its sign.", "In r²SCAN its ρλ differs 2.4-fold between directions, so a polycrystal's Hall coefficient can lie far from this mean."]}, "run_times": ["r²SCAN relaxation of the crystal, with a search for lower electronic states, in our DFT code (18 atoms): 140 s on 32 vCPUs (AMD EPYC).", "r²SCAN Fermi sheets at 295 K, with their orbits in a magnetic field, in our DFT code, in which at least one calculation stopped for want of memory: 82 s on 16 vCPUs (AMD EPYC).", "r²SCAN Fermi sheets at 295 K, with their orbits in a magnetic field, in our DFT code (18 atoms): 123 s on 16 vCPUs (AMD EPYC).", "r²SCAN Fermi sheets at 0 K, with their orbits in a magnetic field, in our DFT code, 2 runs (18 atoms): 57 to 105 s each on 16 vCPUs (AMD EPYC, Intel Xeon).", "PBEsol Fermi sheets at 295 K, with their orbits in a magnetic field, in our DFT code, in which at least one calculation stopped for want of memory: 132 s on 16 vCPUs (Intel Xeon).", "PBEsol Fermi sheets at 295 K, with their orbits in a magnetic field, in our DFT code (18 atoms): 150 s on 16 vCPUs (Intel Xeon).", "LAK Fermi sheets at 295 K, with their orbits in a magnetic field, in our DFT code, in which at least one calculation stopped for want of memory: 212 s on 16 vCPUs (Intel Xeon).", "LAK Fermi sheets at 295 K, with their orbits in a magnetic field, in our DFT code (18 atoms): 118 s on 16 vCPUs (Intel Xeon).", "HSE06 Fermi sheets at 295 K, with their orbits in a magnetic field, in our DFT code, in which at least one calculation stopped for want of memory: 125 s on 16 vCPUs (AMD EPYC 9R45).", "HSE06 Fermi sheets at 295 K, with their orbits in a magnetic field, in our DFT code (18 atoms): 115 s on 16 vCPUs (Intel Xeon).", "r²SCAN with spin–orbit coupling Fermi sheets at 295 K, with their orbits in a magnetic field, in our DFT code, in which at least one calculation stopped for want of memory: 235 s on 16 vCPUs (AMD EPYC).", "r²SCAN with spin–orbit coupling Fermi sheets at 295 K, with their orbits in a magnetic field, in our DFT code (18 atoms): 395 s on 16 vCPUs (Intel Xeon).", "r²SCAN Fermi sheets at 295 K, for the sum over their triangles, in our DFT code, 2 runs (18 atoms): 578 to 803 s each on 16 vCPUs (AMD EPYC).", "PBEsol Fermi sheets at 295 K, for the sum over their triangles, in our DFT code, 2 runs (18 atoms): 743 to 1,308 s each on 16 vCPUs (AMD EPYC).", "LAK Fermi sheets at 295 K, for the sum over their triangles, in our DFT code, 2 runs (18 atoms): 601 to 716 s each on 16 vCPUs (AMD EPYC).", "HSE06 Fermi sheets at 295 K, for the sum over their triangles, in our DFT code (18 atoms): 1,838 s on 16 vCPUs (Intel Xeon).", "r²SCAN with spin–orbit coupling Fermi sheets at 295 K, for the sum over their triangles, in our DFT code, in which at least one calculation stopped for want of memory, 2 runs: 161 to 251 s each on 16 vCPUs (Intel Xeon).", "r²SCAN with spin–orbit coupling Fermi sheets at 295 K, for the sum over their triangles, in our DFT code, 2 runs (18 atoms): 628 to 1,161 s each on 32 vCPUs (AMD EPYC, Intel Xeon)."]}